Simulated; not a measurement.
{"formula": "Hf2NiIr3Si4", "space_group": "P-4m2", "property": "Mössbauer parameters", "of": {"nucleus": "193Ir"}, "method": {"name": "r²SCAN", "program": "dft", "known_error": "These runs use's own PAW data, which differ from the ground state's."}, "notes": ["Spin–orbit coupling is left out, which can move the gradients at and beside Hf and Ir. In our tests it moved some heavy elements' by next to nothing, and Bi's in Bi₂Se₃ by over half."], "structure": {"cell": {"a": 3.778, "c": 10.551}, "sites": [["Hf", "2g", 0, 0.5, 0.2236], ["Ni", "1a", 0, 0, 0], ["Ir", "1b", 0.5, 0.5, 0], ["Ir", "2g", 0, 0.5, 0.6412], ["Si", "1c", 0.5, 0.5, 0.5], ["Si", "1d", 0, 0, 0.5], ["Si", "2g", 0, 0.5, 0.8633]], "relaxed_in": "r²SCAN", "starting_structure": "a calculated one from the Alexandria database"}, "values": {"sites": {"Ir1": {"isomer_shift_mm_per_s": 0.46, "quadrupole_splitting_mm_per_s": -2.6, "Vzz_1e21_V_per_m2": -16.9, "asymmetry": 0, "Vzz_axis": "along c"}, "Ir2": {"isomer_shift_mm_per_s": 1.12, "quadrupole_splitting_mm_per_s": -2.58, "Vzz_1e21_V_per_m2": -16.7, "asymmetry": 0.08, "Vzz_axis": "along c (towards a neighbouring Si)"}}, "mean_isomer_shift_mm_per_s": 0.9}, "ground_state": {"method": "r²SCAN", "program": "dft", "energy_above_hull_meV_per_atom": 81, "magnetic_order": "none"}, "notes_on_the_results": {"notes": ["The parameters are for atoms at rest. Velocities are for the γ ray of 73 keV. The splitting has the sign of eQVzz, for the ground level's tabulated quadrupole moment Q of +751 mb (Stone, IAEA, INDC(NDS)-0833, 2021). A site's number counts its element's sites in the structure's order.", "By Löwdin's projections in the DFT code, Ir1's d orbitals hold 8.09 electrons, and dxy + dx²−y² − (dxz + dyz)/2 − dz² is +0.03, with z along the axis of Vzz; Ir2's d orbitals hold 8.15 electrons, and dxy + dx²−y² − (dxz + dyz)/2 − dz² is +0.08, with z along the axis of Vzz. These counts move charge from anions to cations, so they compare only between sites with like neighbours, and to about 0.03 electron. A positive imbalance makes Vzz more positive, but uneven p orbitals, which aren't counted, often outweigh it.", "The isomer shift is against Ir metal, from the density at the nucleus by a straight line that is fitted to the measured shifts of 7 sites. So few sites make the known error itself unsure, and five of them are complex ions, which we calculated in salts of our own choice."]}, "run_times": {"this_property": ["r²SCAN single point with electric field gradients (10 atoms, 2,560 k-points): 2.3 min on 4 vCPUs (Intel Xeon).", "r²SCAN single point with electric field gradients on a coarser k-mesh as a check (10 atoms, 1,200 k-points): 2.2 min on 4 vCPUs (Intel Xeon).", "r²SCAN single point (10 atoms, 588 k-points): 41 s on 4 vCPUs (AMD EPYC).", "Together these used 21 vCPU-minutes."]}}